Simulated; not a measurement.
{"formula": "Ca6Ir2Ag", "space_group": "Immm", "property": "orbital make-up of the electronic states", "method": {"name": "r²SCAN, with Löwdin's projections of the states", "program": "our DFT code", "known_error": "In our tests on 61 crystals, our DFT code and VASP agreed within 0.05 eV on a centre and 1 point on a share nine times in ten, but another choice of orbitals often changes a share by 10 to 60% of itself, and typically moves a centre by 0.1 eV, or by 0.3 for an early metal's d and 0.7 for a metal's p."}, "notes": ["Our DFT code projects the states on free atoms' orbitals, made orthogonal by Löwdin's method, and our own script averages over energy, so counts and shares are approximate.", "A shell's centre is the mean energy of the middle 80% of its filled states, over all its element's atoms, and its marks are the means around their 10% and 90% points. Its count includes its share of the bonds, so a formally empty shell has one too.", "Energies are from the Fermi level, and states are counted down to −12 eV. A shell may have gaps between its marks, so its centre is a mean and needn't be a level. Weight in a distant band can pull a mark far out, and the centre too.", "Densities of states are of both spins, and are converged to about 5%, except beside narrow peaks and in dips. Those at the Fermi level are averaged over about 0.1 eV, so beside a steep edge they take in its tail.", "The rest of the states lies in shells that aren't named, such as most elements' outer s, or in no orbital, as between the atoms. Most metals' empty p shells aren't projected on, so their neighbours' counts and shares take in part of that weight.", "The empty d shell of Ca is projected on for the shares, and not for the counts.", "The d shell of Ca is wide enough to take in part of the neighbours' states, so its weight at the Fermi level can be too high.", "These states are calculated without spin–orbit coupling, which would split Ir 5d."], "structure": {"cell": {"a": 9.592, "b": 9.629, "c": 10.792}, "sites": [["Ca", "8l", 0, 0.1724, 0.1585], ["Ca", "8m", 0.297, 0, 0.2466], ["Ca", "8n", 0.3217, 0.2841, 0], ["Ir", "4e", 0.1981, 0, 0], ["Ir", "4i", 0, 0, 0.3803], ["Ag", "2b", 0, 0.5, 0.5], ["Ag", "2d", 0.5, 0, 0.5]], "relaxed_in": "r²SCAN", "starting_structure": "a calculated one from the Alexandria database"}, "values": {"filled_shells": {"Ir 5d": {"electrons_per_atom": 8.8, "centre_eV": -2.0, "lower_mark_eV": -2.9, "upper_mark_eV": -0.9}, "Ag 4d": {"electrons_per_atom": 9.9, "centre_eV": -4.77, "lower_mark_eV": -5.0, "upper_mark_eV": -4.6}}, "states_at_the_fermi_level_per_eV_per_atom": 0.52, "mean_states_per_eV_per_atom_in_ranges_from_the_fermi_level": {"−1.5 to 0 eV": 0.62, "−0.3 to 0 eV": 0.51, "0 to 0.3 eV": 0.48, "0 to 1.5 eV": 0.74}, "shares_at_the_fermi_level_percent": {"Ca 3d": 46, "Ir 5d": 16, "Ag 4d": 1, "the rest": 37}, "states_at_the_fermi_level_per_eV_per_atom_of_its_element": {"Ca 3d": 0.36, "Ir 5d": 0.39, "Ag 4d": 0.028}}, "ground_state": {"method": "r²SCAN", "program": "our DFT code", "energy_above_hull_meV_per_atom": 24, "magnetic_order": "none"}, "notes_on_the_results": {"notes": ["Within 1.5 eV of the Fermi level the density of states, per eV and atom and averaged over about 0.1 eV, is highest (1.16) at the lower end of that range. Within 1.5 eV of the Fermi level it is lowest (0.42) at −0.70 eV."]}, "run_times": {"this_property": ["Our DFT code, r²SCAN single point with density of states, 2 runs (18 atoms, 6×6×6 k-mesh, 10×10×10 k-mesh for the density of states): 70 to 79 s each on 16 vCPUs (AMD EPYC).", "Of these, the runs added for the analysis of the shells (methods run: r²SCAN) used 19 vCPU-minutes.", "Of these, the runs added for the analysis of the Fermi level (methods run: r²SCAN) used 21 vCPU-minutes.", "A calculation may also rest on runs that weren't added for it."]}}